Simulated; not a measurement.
{"formula": "Na3ScF6", "space_group": "P2_1/c", "property": "lattice thermal conductivity", "of": {"temperature_K": 600}, "method": {"name": "the phonons' Boltzmann equation by relaxation times, with three-phonon and isotope scattering, and wave-like tunnelling between branches, on forces from r²SCAN", "program": "The DFT code and phono3py 4.13, with our own scripts for the force constants", "known_error": "In our tests near 300 K, some in PBEsol, crystals that were too anharmonic for this method or had imaginary modes came out at 0.3 to 4 times the measured value."}, "notes": ["An element's sites are numbered in the order in which the structure lists them.", "Wavevectors q are in the reciprocal axes of the conventional cell.", "The remaining notes are on the crystal's structure and ground state.", "The gap of a halide in r²SCAN is typically 25 to 35% too narrow, by our tests."], "caution": "Some of these results are doubtful; see the notes after them.", "values": {"conductivity_W_per_m_K": null}, "structure": {"cell": {"a": 5.536, "b": 5.792, "c": 9.666, "beta": 123.73}, "sites": [["Na", "2a", 0, 0, 0], ["Na", "4e", 0.221, 0.0596, 0.7399], ["Sc", "2d", 0.5, 0, 0.5], ["F", "4e", 0.1474, 0.1792, 0.4455], ["F", "4e", 0.2483, 0.7137, 0.4198], ["F", "4e", 0.3966, 0.0682, 0.2681]], "relaxed_in": "r²SCAN", "starting_structure": "a measured one from the Crystallography Open Database"}, "ground_state": {"method": "r²SCAN", "program": "dft", "energy_above_hull_meV_per_atom": 0, "magnetic_order": "none"}, "notes_on_the_results": {"notes": ["The conductivity isn't settled, since the fitted force constants give imaginary phonons, among them one of 29i cm⁻¹ at q = (1/2, 0, 0) (in the Brillouin zone of P2_1/c), with 72% of its kinetic energy on F (55% on F1 and 10% on F2) and 28% on Na (25% on Na2), so the crystal may be unstable at 0 K in this method, though the error from the fit or the k-points can be as large in a soft mode.", "With the imaginary modes simply left out, phono3py gives 1.1 W/(m K) at 600 K, as a mean over directions, with principal values from 1.0 to 1.1. That is by relaxation times and tunnelling, and without four-phonon scattering. It may be far off, and counts as no value. In our test in DFT, five real crystals with modes of up to 110i cm⁻¹ came out at 0.3 to 1.9 times their measured conductivities.", "Its harmonic spectrum, by frozen waves, leaves it unsettled whether any mode is imaginary. The lowest came out at 15i cm⁻¹ at q = (1/2, 0, 0)."]}, "run_times": {"this_property": ["Drawing of randomly displaced supercells: 2 s on 4 vCPUs (AMD EPYC).", "r²SCAN single point, 74 runs: from 7 s (60 atoms, 6 k-points) to 27 s (100 atoms, 2×2×2 k-mesh) on 16 vCPUs (AMD EPYC), summing to 16 min.", "r²SCAN DFPT permittivity and Born charges with their ground state (20 atoms, 36 k-points, further k-points of its own for the field's response): 10 s on 16 vCPUs (AMD EPYC).", "phono3py, harmonic phonons, after a fit of force constants to given forces (20 atoms, 315 q-points): 1.9 min on 16 vCPUs (Intel Xeon).", "phono3py, phonon Boltzmann transport by relaxation times with three-phonon scattering, after a fit of force constants to given forces (20 atoms, 315 q-points): 4.0 min on 16 vCPUs (Intel Xeon).", "Together these used 5.8 vCPU-hours."]}}